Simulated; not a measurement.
{"material": "amorphous SiO₂/largely crystalline HfO₂ with an oxide layer of 75% Nb and 25% Li", "family": "dipole layers between amorphous silica and largely crystalline hafnia", "design": {"dopant": "Li", "codopant": "Nb", "share": 75}, "added_cations_1e14_per_cm2": {"Li": 1.81, "Nb": 5.44}, "method": "Learned potentials made this structure. NEP89 quenched the two films, and PET-MAD relaxed them, and then, with every mass set to 25 u, melted the middle of the stack at 5000 K, held it at 3200 K for 4.5 ps, cooled it to 1400 K in 9 ps and then to 100 K, and relaxed it. r²SCAN at 500 eV (PAW, Γ point, dipole correction) then relaxed it for up to 12 steps, towards 0.12 eV/Å. Atoms tagged 0 stayed where the potentials put them, and those tagged 2 moved as one body. The undoped stacks' and crystalline oxides' values were calculated beforehand in the DFT code, with the same PAW files. A threshold shift is the vacuum step of a blank, which is the same stack with a layer of HfO₂, less this stack's.", "check_against_measurements": "This method missed its check: for six elements, differences between mean shifts were 0.32 V off, where 0.25 was allowed and predicting no change gives 0.44. That supports a large change's direction, and not its size. The other quantities are unchecked. No measured shift was compared for Li. No measured shift was compared for Nb.", "limits": "There is no silicon channel, gate metal or fixed charge, and the layer was put at the interface by hand. The potentials have no explicit long-range electrostatics. PET-MAD's energies favour large dipoles more than r²SCAN's do, so it probably exaggerates differences between layers. The slab's free faces can set its gap. The melt's height is fixed by an assumed volume for each oxide, which the added thickness mostly repeats.", "note": "This is one small glass. Its step scatters from glass to glass by 0.6 to 1.2 V, depending on the layer, so only the mean of many is a prediction. A state's shares are as the DFT code divides it among the atoms, and another division would give other shares.", "zero_of_the_shifts": "The blank only adds HfO₂ to HfO₂, which should shift nothing, yet its vacuum step lies 0.26 ± 0.05 V from that of the stack with no layer, for an unknown cause. So the zero of these shifts is unsure by about that much, and those from the blank were mostly more negative than the measured ones.", "threshold_shift_of_all_cells_V": {"mean": -0.38, "standard_error": 0.066, "cells": 128, "mean_from_the_stack_with_no_layer": -0.116}, "r2SCAN": {"vacuum_step_hafnia_less_silica_eV": -0.743, "slab_gap_eV": 3.056, "highest_filled_state_shares": {"O": 0.95, "Si": 0.0, "Hf": 0.05, "Li": 0.0, "Nb": 0.0}, "lowest_empty_state_shares": {"O": 0.33, "Si": 0.01, "Hf": 0.02, "Li": 0.0, "Nb": 0.64}, "threshold_shift_V": -0.757, "largest_force_left_eV_per_angstrom": 0.097, "dopants": {"Li": {"effective_coordination_number": 3.44, "oxygen_bond_angstrom": 1.958, "share_of_its_oxygens_on_Si": 0.62, "share_of_its_oxygens_on_Hf": 0.12}, "Nb": {"effective_coordination_number": 4.93, "oxygen_bond_angstrom": 1.937, "share_of_its_oxygens_on_Si": 0.42, "share_of_its_oxygens_on_Hf": 0.46}}, "Si_O_Si_bridges": 40, "oxygens_on_one_Si": 16, "O_O_bonds": 0}, "structure_from_the_learned_potentials": {"cell_angstrom": [10.5, 10.5, 29.0], "elements": "O Si O O O O Si O O O Si O O O Si O O Si O Si O Si O O O Si O Si Si O Si Si O O O O Si O O O O O Si O O O O O Si Si Si Si O O O O O O O O Si O O Si Si Si O O Si O Si O O Hf O Hf Hf Hf Hf O Hf O Hf Hf O O Hf O Hf O Hf O Hf O O Hf O O O Hf O Hf O O O O O O O O O O Hf O O O O O O O O O O O Hf Hf Hf O Hf O O Hf O O O O Hf O Hf O Hf O O O O Li Nb O O O Nb Nb O O O O O O Nb O O O O Nb O Nb Li O", "tags": "010100001001101001000101011101000010001111011110110101011011111010010011112211221221121212112222111112212221122121222111122212211112121112222121111111111111111111111111", "positions_angstrom": [[2.121, 7.28, 5.072], [6.178, 8.676, 9.829], [10.264, 1.556, 7.807], [2.001, 5.54, 11.619], [2.691, 8.242, 7.561], [8.355, 8.876, 6.626], [4.831, 10.38, 5.955], [0.05, 10.174, 5.846], [0.9, 3.418, 15.416], [6.27, 8.581, 8.194], [0.687, 0.964, 6.583], [8.611, 6.473, 14.241], [9.792, 3.778, 9.352], [10.127, 7.461, 5.443], [0.51, 8.306, 10.946], [0.096, 8.623, 7.859], [5.405, 4.219, 6.222], [6.1, 5.595, 9.829], [1.073, 3.748, 7.412], [0.381, 2.865, 8.566], [3.674, 9.359, 5.377], [8.52, 4.145, 10.262], [3.021, 3.514, 5.548], [7.674, 9.186, 10.14], [0.8, 4.905, 5.088], [6.205, 3.019, 11.405], [6.624, 3.324, 12.936], [2.11, 4.124, 12.436], [0.868, 6.426, 5.655], [5.923, 7.138, 10.431], [1.425, 3.586, 5.836], [3.498, 0.993, 8.178], [4.831, 1.484, 5.481], [4.603, 10.494, 7.548], [5.132, 9.56, 10.783], [6.742, 6.724, 6.464], [9.913, 8.779, 6.396], [4.023, 2.496, 7.78], [3.467, 0.977, 9.726], [1.295, 2.246, 9.793], [6.507, 8.483, 14.164], [8.73, 4.75, 11.779], [6.857, 8.356, 6.708], [7.67, 5.318, 9.51], [0.7, 3.413, 12.788], [7.557, 2.842, 10.479], [5.538, 4.427, 10.812], [1.055, 6.288, 7.274], [10.488, 2.931, 14.192], [6.029, 3.974, 16.517], [1.317, 7.613, 8.164], [8.844, 9.161, 11.225], [0.813, 2.128, 5.433], [10.293, 9.786, 10.698], [2.126, 0.716, 7.326], [8.215, 9.781, 12.559], [2.966, 3.109, 11.531], [6.137, 9.443, 5.712], [4.82, 0.09, 13.35], [1.304, 7.531, 9.762], [2.489, 1.754, 10.781], [2.804, 4.753, 13.796], [10.001, 6.308, 16.828], [5.452, 5.758, 6.835], [4.531, 0.302, 11.769], [3.242, 7.932, 6.044], [4.287, 6.706, 6.228], [1.559, 8.337, 12.158], [4.372, 2.923, 6.237], [5.309, 5.519, 8.442], [7.632, 9.645, 14.065], [3.908, 7.407, 13.319], [4.437, 4.396, 20.259], [8.344, 5.846, 18.215], [2.69, 3.253, 21.907], [4.44, 4.668, 22.393], [3.439, 7.41, 17.669], [9.594, 3.162, 19.803], [4.44, 9.915, 22.406], [6.194, 5.78, 22.113], [6.209, 8.588, 19.78], [9.689, 3.25, 21.911], [0.94, 4.665, 22.393], [1.176, 0.03, 18.625], [2.212, 6.495, 19.028], [2.69, 0.528, 22.11], [9.667, 8.321, 19.875], [4.439, 8.541, 23.878], [10.291, 0.118, 15.715], [7.936, 3.292, 23.866], [4.387, 0.295, 18.492], [10.149, 6.491, 19.24], [9.691, 1.999, 23.495], [2.689, 8.501, 21.923], [4.436, 3.296, 23.864], [0.941, 9.913, 22.406], [4.855, 2.242, 18.906], [7.791, 7.298, 19.478], [2.157, 3.798, 17.901], [2.754, 4.032, 15.766], [8.783, 1.003, 16.691], [7.942, 4.665, 22.396], [0.939, 6.099, 23.924], [8.072, 9.707, 20.28], [4.44, 0.856, 23.923], [6.187, 3.255, 21.909], [6.187, 8.503, 21.923], [2.619, 1.246, 19.334], [1.241, 0.746, 16.801], [0.94, 0.855, 23.925], [0.943, 3.294, 23.864], [4.519, 4.437, 16.648], [2.69, 7.246, 23.502], [7.985, 4.572, 20.216], [7.945, 6.099, 23.927], [9.69, 0.522, 22.115], [6.192, 0.528, 22.113], [6.757, 4.392, 17.956], [7.066, 0.547, 14.576], [6.237, 2.436, 16.094], [0.799, 9.461, 20.31], [9.691, 5.778, 22.109], [9.688, 8.499, 21.922], [4.44, 6.1, 23.922], [6.219, 3.468, 19.757], [7.938, 9.913, 22.408], [6.19, 2.003, 23.494], [0.995, 4.125, 20.143], [2.876, 3.205, 19.707], [9.782, 9.454, 18.162], [6.388, 10.093, 18.34], [2.691, 2.004, 23.492], [4.651, 9.877, 20.253], [2.689, 5.78, 22.108], [9.721, 4.239, 18.145], [7.435, 7.02, 16.735], [8.29, 0.44, 18.499], [7.94, 0.854, 23.928], [9.692, 7.246, 23.502], [0.94, 8.541, 23.878], [6.192, 7.248, 23.504], [2.151, 5.962, 16.589], [7.935, 8.54, 23.88], [3.768, 2.411, 14.929], [6.825, 4.864, 15.419], [5.548, 7.49, 12.463], [2.294, 6.814, 13.03], [0.808, 6.545, 14.227], [0.704, 8.753, 15.68], [5.353, 1.658, 11.324], [10.03, 7.364, 15.285], [1.01, 5.432, 18.122], [9.548, 7.662, 11.39], [10.18, 1.37, 19.216], [4.572, 0.162, 16.395], [2.869, 0.585, 11.88], [8.988, 3.558, 14.366], [7.726, 2.094, 19.513], [5.112, 1.134, 14.983], [8.882, 9.113, 14.986], [5.001, 7.391, 18.809], [6.285, 6.007, 13.365], [10.312, 1.325, 14.168], [6.319, 6.888, 15.236], [2.886, 9.304, 18.073], [7.806, 4.851, 13.446], [7.961, 2.05, 15.332], [4.7, 7.19, 16.018]]}, "structure_after_r2SCAN": {"cell_angstrom": [10.5, 10.5, 29.0], "elements": "O Si O O O O Si O O O Si O O O Si O O Si O Si O Si O O O Si O Si Si O Si Si O O O O Si O O O O O Si O O O O O Si Si Si Si O O O O O O O O Si O O Si Si Si O O Si O Si O O Hf O Hf Hf Hf Hf O Hf O Hf Hf O O Hf O Hf O Hf O Hf O O Hf O O O Hf O Hf O O O O O O O O O O Hf O O O O O O O O O O O Hf Hf Hf O Hf O O Hf O O O O Hf O Hf O Hf O O O O Li Nb O O O Nb Nb O O O O O O Nb O O O O Nb O Nb Li O", "tags": "010100001001101001000101011101000010001111011110110101011011111010010011112211221221121212112222111112212221122121222111122212211112121112222121111111111111111111111111", "positions_angstrom": [[2.121, 7.28, 5.072], [6.233, 8.679, 9.832], [10.264, 1.556, 7.807], [2.249, 5.56, 11.714], [2.691, 8.242, 7.561], [8.355, 8.876, 6.626], [4.831, 10.38, 5.955], [0.05, 10.174, 5.846], [1.419, 3.244, 15.436], [6.27, 8.581, 8.194], [0.687, 0.964, 6.583], [9.027, 6.264, 14.168], [9.803, 3.835, 9.251], [10.127, 7.461, 5.443], [0.639, 8.18, 10.982], [0.096, 8.623, 7.859], [5.405, 4.219, 6.222], [6.124, 5.626, 9.83], [1.073, 3.748, 7.412], [0.381, 2.865, 8.566], [3.674, 9.359, 5.377], [8.572, 4.181, 10.198], [3.021, 3.514, 5.548], [7.769, 9.107, 10.107], [0.8, 4.905, 5.088], [6.326, 3.041, 11.374], [6.899, 3.248, 12.881], [2.476, 4.102, 12.409], [0.868, 6.426, 5.655], [5.935, 7.154, 10.441], [1.425, 3.586, 5.836], [3.498, 0.993, 8.178], [4.831, 1.484, 5.481], [4.603, 10.494, 7.548], [5.227, 9.622, 10.743], [6.742, 6.724, 6.464], [9.913, 8.779, 6.396], [4.023, 2.496, 7.78], [3.408, 0.877, 9.715], [1.294, 2.265, 9.83], [6.912, 8.35, 14.196], [8.966, 4.639, 11.718], [6.857, 8.356, 6.708], [7.707, 5.392, 9.533], [1.122, 3.293, 12.801], [7.603, 2.883, 10.358], [5.637, 4.471, 10.872], [1.055, 6.288, 7.274], [10.976, 2.781, 14.22], [6.572, 3.759, 16.561], [1.317, 7.613, 8.164], [8.984, 9.062, 11.14], [0.813, 2.128, 5.433], [10.454, 9.664, 10.664], [2.126, 0.716, 7.326], [8.448, 9.715, 12.49], [3.191, 3.171, 11.307], [6.137, 9.443, 5.712], [5.149, 0.036, 13.31], [1.398, 7.457, 9.753], [2.56, 1.779, 10.769], [3.262, 4.594, 13.758], [10.69, 5.924, 16.913], [5.452, 5.758, 6.835], [4.691, 0.341, 11.788], [3.242, 7.932, 6.044], [4.287, 6.706, 6.228], [1.638, 8.211, 12.239], [4.372, 2.923, 6.237], [5.309, 5.519, 8.442], [8.056, 9.49, 14.037], [4.057, 7.358, 13.557], [5.183, 3.948, 20.267], [9.086, 5.424, 18.231], [3.462, 2.775, 21.916], [5.213, 4.189, 22.401], [4.157, 6.963, 17.789], [10.339, 2.709, 19.813], [5.212, 9.436, 22.415], [6.967, 5.301, 22.121], [6.947, 8.155, 19.803], [10.461, 2.771, 21.92], [1.712, 4.186, 22.401], [1.886, -0.403, 18.573], [2.938, 6.022, 19.112], [3.462, 0.049, 22.119], [10.414, 7.9, 19.89], [5.211, 8.062, 23.887], [10.867, -0.17, 15.623], [8.708, 2.814, 23.874], [5.115, -0.116, 18.519], [10.864, 6.038, 19.321], [10.463, 1.52, 23.503], [3.462, 8.023, 21.931], [5.209, 2.817, 23.872], [1.713, 9.435, 22.415], [5.594, 1.814, 18.923], [8.527, 6.887, 19.441], [2.822, 3.414, 17.872], [3.318, 3.821, 15.708], [9.393, 0.64, 16.689], [8.714, 4.187, 22.405], [1.712, 5.621, 23.932], [8.819, 9.268, 20.289], [5.213, 0.378, 23.932], [6.96, 2.777, 21.917], [6.96, 8.024, 21.932], [3.322, 0.841, 19.271], [1.851, 0.296, 16.737], [1.713, 0.377, 23.933], [1.715, 2.815, 23.872], [5.063, 4.224, 16.716], [3.463, 6.768, 23.511], [8.738, 4.127, 20.217], [8.718, 5.621, 23.935], [10.462, 0.044, 22.124], [6.964, 0.049, 22.121], [7.4, 4.074, 17.974], [7.523, 0.404, 14.567], [6.755, 2.232, 16.089], [1.548, 9.026, 20.279], [10.464, 5.299, 22.117], [10.461, 8.02, 21.93], [5.212, 5.622, 23.931], [6.965, 3.041, 19.768], [8.711, 9.434, 22.417], [6.963, 1.525, 23.502], [1.734, 3.656, 20.163], [3.607, 2.793, 19.678], [10.481, 9.004, 18.149], [7.102, 9.635, 18.329], [3.463, 1.525, 23.501], [5.398, 9.449, 20.268], [3.461, 5.301, 22.116], [10.437, 3.807, 18.163], [8.379, 6.82, 16.614], [9.003, -0.002, 18.502], [8.713, 0.376, 23.937], [10.464, 6.767, 23.511], [1.713, 8.062, 23.887], [6.964, 6.77, 23.512], [2.787, 5.692, 16.628], [8.708, 8.061, 23.888], [4.29, 2.22, 14.942], [7.367, 4.671, 15.478], [5.714, 7.341, 12.681], [2.449, 6.764, 13.196], [1.072, 6.121, 14.358], [1.135, 8.388, 15.524], [5.46, 1.698, 11.28], [10.334, 7.072, 15.434], [1.697, 5.038, 18.149], [9.648, 7.553, 11.339], [10.892, 0.921, 19.191], [5.152, -0.09, 16.415], [3.048, 0.702, 11.954], [9.44, 3.368, 14.344], [8.455, 1.661, 19.508], [5.614, 0.925, 15.007], [9.341, 8.936, 14.871], [5.727, 6.917, 18.918], [6.682, 5.86, 13.468], [10.824, 1.168, 14.182], [7.004, 6.721, 15.242], [3.615, 8.867, 18.087], [8.199, 4.618, 13.452], [8.504, 1.782, 15.427], [5.458, 6.904, 16.152]]}, "run_times": ["melt and quench of 2 cells with the learned potential PET-MAD, 64 runs (168 atoms): 2,368 to 6,025 s each on 4 vCPUs (AMD EPYC, Intel Xeon).", "r²SCAN relaxation, 128 runs (168 atoms): 86 to 1,017 s each on 16 vCPUs (AMD EPYC, Intel Xeon).", "HSE06 single point, 4 runs (168 atoms): 381 to 480 s each on 16 vCPUs (AMD EPYC)."]}